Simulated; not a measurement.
{"formula": "Tl3CeY2S6", "space_group": "C2/m", "property": "Bader charges", "method": {"name": "r²SCAN+rVV10, with Bader's analysis of the density", "program": "our DFT code", "known_error": "In our tests on over 100 crystals, our DFT code's and VASP's mean charges of an element differed by 0.01 e in the median, and by about 0.3 e at most, in perchlorates, where our DFT code's match a calculation with all the electrons."}, "notes": ["A Bader charge is not an oxidation state: in a salt it's usually smaller, and in an alloy it also counts how the atoms share the space.", "Our own script averages the atoms' charges, and gives any maximum of the density on a bond between two like atoms of a non-metal or metalloid to those atoms.", "The values leave out spin–orbit coupling.", "The remaining notes are on the crystal's structure and ground state.", "r²SCAN leaves the 4f electron of trivalent Ce at the Fermi level, which can make an insulator a metal. A partly filled 4f shell has several states in r²SCAN, and a calculation can end in one that is up to 0.1 eV per atom above the lowest.", "The ground state leaves out spin–orbit coupling, which may narrow or close its gap.", "r²SCAN+rVV10 can choose the wrong magnetic order, or give one to a crystal that really has none."], "caution": "Some of these results are doubtful; see the notes after them.", "structure": {"cell": {"a": 7.038, "b": 12.184, "c": 7.791, "beta": 107.51}, "sites": [["Tl", "2a", 0, 0, 0], ["Tl", "4g", 0, 0.335, 0], ["Ce", "2d", 0, 0.5, 0.5], ["Y", "4h", 0, 0.1667, 0.5], ["S", "4i", 0.2234, 0, 0.7004], ["S", "8j", 0.2394, 0.3282, 0.703]], "relaxed_in": "r²SCAN+rVV10", "starting_structure": "a calculated one from the Alexandria database"}, "values": {"mean_charges_e": null}, "ground_state": {"method": "r²SCAN+rVV10", "program": "our DFT code", "energy_above_hull_meV_per_atom": 3, "magnetic_order": "ferromagnetic", "kind_of_order_is_decided_in_this_method": false}, "notes_on_the_results": {"notes": ["A run for this analysis departs from the ground state's: a moment differs by 2.00 μB. So one of the two isn't converged, or they are in different states. For that reason its figures, which follow, don't count as the crystal's values.", "Bader charges, in e, as each element's mean: Tl +0.61, Ce +1.86, Y +2.02 and S −1.29.", "The atoms' regions have mean volumes, in Å³, of: Tl 29.9, Ce 20.2, Y 14.6 and S 29.9.", "The remaining notes are on the crystal's structure and ground state.", "The magnetic order is undecided, since the lowest states are too close to rank with confidence.", "Beside the open 4f shell of trivalent Ce, the gap in r²SCAN+rVV10 usually opens at the 4f levels, and one of this size was typically a third of HSE06's in our tests."]}, "run_times": {"this_property": ["Our DFT code, r²SCAN+rVV10 single point with Bader charges (12 atoms, 160 k-points, spin-polarised): 61 s on 16 vCPUs (Intel Xeon)."]}}